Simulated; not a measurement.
{"formula": "Rb3BS3", "space_group": "P2_1/c", "property": "refractive index and optical absorption", "method": {"name": "r²SCAN+rVV10 by independent particles, moved to HSE06's gap, without excitons, local fields, phonons or spin–orbit coupling", "program": "dft", "known_error": "In our tests on 54 crystals with direct gaps over 1.2 eV, it missed the refractive index measured below the gap by 3% on average, while Abbe numbers were about a quarter too high, and absorption near the edge was often only half the measured."}, "notes": ["Local fields, which are strong in a molecule or a molecular ion, would lower the index most along its bonds, and can halve the birefringence.", "The onsets share the error of HSE06's gap. In our tests on 150 semiconductors to which it gave 1 to 4 eV, HSE06 missed the measured gap by 0.3 eV on average, and was up to about 1 eV too narrow in ionic ones.", "Coordinates of k are in the reciprocal axes of the conventional cell.", "The remaining notes are on the crystal's structure and ground state.", "The gap in r²SCAN+rVV10 is typically 20 to 30% too narrow, by our tests."], "caution": "The crystal's structure or ground state is in some doubt; see the notes after the results.", "values": {"refractive_index_at_long_wavelengths": 1.85, "electronic_permittivity": 3.43, "refractive_index_at_589_nm": 1.91, "refractive_index_at_589_nm_by_polarisation": {"at 48° from c": 1.87, "along b": 1.88, "at 35° from a": 1.97}, "birefringence_at_long_wavelengths": 0.086, "birefringence_at_589_nm": 0.103, "abbe_number": 21, "onset_of_direct_absorption_at_1_per_μm_eV": 3.76, "onset_above_band_gap_eV": 0.06, "onset_of_direct_absorption_at_10_per_μm_eV": 4.62, "direct_absorption_at_589_nm_per_μm": 0, "efficiency_of_an_ideal_solar_cell_0.5_μm_thick_by_direct_absorption_percent": 0.3}, "structure": {"cell": {"a": 10.107, "b": 6.345, "c": 13.029, "beta": 103.33}, "sites": [["Rb", "4e", 0.0364, 0.222, 0.3588], ["Rb", "4e", 0.2574, 0.6494, 0.4931], ["Rb", "4e", 0.4009, 0.0619, 0.2996], ["B", "4e", 0.2331, 0.1199, 0.6274], ["S", "4e", 0.0827, 0.2136, 0.1179], ["S", "4e", 0.2814, 0.5735, 0.2349], ["S", "4e", 0.3409, 0.1536, 0.5334]], "relaxed_in": "r²SCAN+rVV10", "starting_structure": "a measured one from the Crystallography Open Database"}, "ground_state": {"method": "r²SCAN+rVV10", "program": "dft", "energy_above_hull_meV_per_atom": 0, "magnetic_order": "none"}, "notes_on_the_results": {"notes": ["Every transition is moved up by 0.73 eV, which makes the least direct gap 3.73 eV, as in HSE06. The band gap in HSE06 is 3.70 eV, and without phonons nothing is absorbed between the two.", "The transition across r²SCAN+rVV10's least direct gap, at a point near k = (0.5, 0.44, −0.11), is weak: its Kane energy 2|p|²/m is 0.09 eV, as a mean over polarisations. Several states lie at each end, and the Kane energy is summed over those at one end. The first transition at that point whose mean Kane energy is 1 eV or more lies 0.94 eV higher.", "Some polarisation reaches 1 per μm at 3.73 eV, and at 4.04 eV all of them do, a spread of 0.30 eV. The first polarisation lies at 21° from a and the last along b, 90° apart. In between, the strongest absorption falls back to 1.8 per μm, at 3.91 eV.", "Up to 11 eV, the mean ε₂, smoothed, has peaks of 4.5 at 5.0 eV, 3.8 at 7.3 eV and 4.7 at 9.4 eV.", "The remaining notes are on the crystal's structure and ground state.", "Learned potentials relaxed some other structures of this formula and put them higher, and DFT didn't calculate them, so one may still be lower."]}, "run_times": {"this_property": ["HSE06 single point with band energies (28 atoms, 12 k-points, bands at 9 k-points): 47 s on 32 vCPUs (AMD EPYC).", "r²SCAN+rVV10 single point with independent-particle optics, 2 runs (28 atoms, 24 k-points): 36 s (1 k-point for the optics, 60 empty bands) and 7.6 min (143 empty bands) on 16 vCPUs (AMD EPYC).", "Together these used 2.6 vCPU-hours."]}}